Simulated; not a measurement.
{"formula": "As2Se3", "space_group": "P2_1/c", "property": "a dopant's or impurity's charge states, levels and formation energy", "of": {"defect": "Sc on As's site", "site": ["As", "4e", 0.3747, 0.1973, 0.7645]}, "series": ["Guests on As's site in As2Se3 (P2_1/c)", "Sc on As's site in different crystals"], "results": {"r²SCAN+rVV10": {"method": {"name": "r²SCAN+rVV10 supercell at one k-point, searched from several starting structures in PBEsol, corrected for its size, and set against HSE06's band edges, with the energies of the states that are stable or nearly so from a larger supercell of 120 atoms at four k-points", "program": "VASP 6.6.1 for the supercells and the alignment of the band edges, and our DFT code for the host's permittivities, gap in HSE06 and competing phases, with our own scripts for the search, the relaxations and the size correction", "known_error": "As it's run here, against 16 measured levels of s and p elements on a site (12 in Si or Ge), this method was 0.09 eV off on average, or 7% of the gap (34% at worst), where guessing mid-gap is 31% off. That passed our mark. It gave no value for 2 more. The tests of the method as it's run here weren't blind: the calculation, and our rules for which values count, were refined after results on those cases had been seen, though nothing was fitted to them. Formation energies were checked only for 8 interstitial 3d metals in Si, and were 0.43 eV (16%) from measured ones on average, and mostly too low.", "formation_energies": "They are VASP's, all lowered by 0.01 eV, which is our DFT code's difference from it on single points at a charge of 0, each with its own elements. That is because VASP's PAW files here are lighter."}, "values": {"host_band_gap_in_HSE06_eV": 2.0, "stable_charges": [2, 0, -1], "further_charges_may_be_stable": true, "transition_levels": [{"charges": "+2/0", "above_valence_band_eV": 0.18, "below_conduction_band_eV": 1.81}, {"charges": "0/-1", "above_valence_band_eV": 1.71, "below_conduction_band_eV": 0.28}], "formation_energy_with_fermi_level_at_valence_band_top_eV": {"+2": 0.94, "+1": 1.17, "0": 1.3, "-1": 3.02}, "formation_energy_with_fermi_level_in_mid_gap_eV": 1.3, "growth_for_these_energies": {"favours_the_defect": "most", "chemical_potentials_from_elements_at_0_K_eV": {"Sc": -4.61, "As": 0.0}, "in_equilibrium_with": ["solid Sc₂Se₃ from the Materials Project"]}, "unpaired_electrons": {"+2": 0, "0": 0, "-1": 1}, "capture_of_a_carrier": {"check_of_the_relaxation_energy": {"method": "r²SCAN+rVV10 in VASP, on its own structures, corrected for each cell's size", "in_the_first_supercell_at_one_k_point_eV": 0.54, "in_120_atoms_with_four_k_points_eV": 0.58}, "charge_before": -1, "captures": "hole", "zero_phonon_line_eV": 1.71, "relaxation_energy_eV": 0.54, "mean_phonon_energy_meV": 13, "huang_rhys_factor": 40.7, "classical_barrier_to_nonradiative_capture_eV": 0.65, "emission_peak_if_radiative_eV": 1.18, "emission_width_at_300_K_eV": 0.4}}, "bader_charges": {"method": "Bader's partition of r²SCAN+rVV10's density in our DFT code, on VASP's structures and spins, in units of e. They are usually much smaller than formal charges.", "by_the_cell's_charge": {"+2": {"guest": 1.77, "atom_that_it_replaces": 0.55, "nearest_neighbours": [{"element": "As", "count": 1, "mean_charge": 0.44, "in_the_perfect_crystal": 0.53}, {"element": "Se", "count": 7, "mean_charge": -0.42, "in_the_perfect_crystal": -0.36}]}, "0": {"guest": 1.76, "atom_that_it_replaces": 0.55, "nearest_neighbours": [{"element": "Se", "count": 5, "mean_charge": -0.57, "in_the_perfect_crystal": -0.35}]}, "−1": {"guest": 1.77, "atom_that_it_replaces": 0.55, "nearest_neighbours": [{"element": "Se", "count": 6, "mean_charge": -0.59, "in_the_perfect_crystal": -0.36}]}}}, "second_code": {"method": "Our DFT code repeated the stable states in r²SCAN+rVV10 as single points on VASP's structures and spins, with its own PAW files and its own energies of the elements. It then searched each for a lower electronic state, with the spin free and the atoms held. The structures, the band edges, any change in a larger supercell and any hydrogen-like estimate are taken from the first calculation, so those aren't checked.", "levels_above_valence_band": {"(+2/0)": {"VASP_eV": 0.18, "dft_eV": 0.18, "difference_as_percent_of_the_gap": 0.1}, "(0/−1)": {"VASP_eV": 1.71, "dft_eV": 1.73, "difference_as_percent_of_the_gap": 0.7}}, "formation_energy_from_the_elements_in_mid_gap": {"VASP_eV": -3.29, "dft_eV": -3.3, "difference_as_percent": -0.2}, "search_by_charge": {"+2": "It found no state more than 0.05 eV lower.", "0": "It found no state more than 0.05 eV lower.", "−1": "It found no state more than 0.05 eV lower."}}, "g0w0": {"method": "Our DFT code ran G₀W₀ from r²SCAN, without spin–orbit coupling, on the host's own cell, with a k-mesh of 4×2×2, and on the defect's closed shells, with the supercell's 60 sites and one k-point. A closed shell's quasiparticle gives the level with the atoms held, and our own code corrects that for the cell's size, taking its charge as a point. VASP's energy of the relaxation that follows is added where an electron leaves, and subtracted where one arrives. A level that takes several electrons at once is the mean of its steps. These levels weren't converged in the cell's size or checked against measurements, and a d or f level can depend strongly on the functional from which G₀W₀ starts.", "host's_gap_eV": 2.13, "levels": {"(+2/0)": {"r²SCAN+rVV10's_level_as_percent_of_HSE06's_gap": 9, "no_value_in_G₀W₀": "Some of the charge went to a band."}}}}, "HSE06": {"method": {"name": "HSE06 supercell at one k-point, with the atoms relaxed from where r²SCAN+rVV10 left them after a search in PBEsol, and corrected for its size, with r²SCAN+rVV10's changes of energy in a larger supercell of 120 atoms at four k-points", "program": "Our DFT code, after the semilocal runs in VASP 6.6.1, with our own scripts for the search, the relaxations and the size correction", "known_error": "As it's run here, against 18 measured levels of s and p elements on a site (13 in Si or Ge), this method was 0.08 eV off on average, or 9% of the gap (36% at worst), and mostly too high, where guessing mid-gap is 32% off. That passed our mark. The tests of the method as it's run here weren't blind: the calculation, and our rules for which values count, were refined after results on those cases had been seen, though nothing was fitted to them."}, "values": {"host_band_gap_eV": 2.04, "stable_charges": null, "transition_levels": [{"charges": "+2/0", "above_valence_band_eV": 0.27, "below_conduction_band_eV": 1.77}, {"charges": "0/-1", "above_valence_band_eV": null, "below_conduction_band_eV": null}]}}, "DD-RSH-CAM": {"method": {"name": "DD-RSH-CAM supercell at one k-point, with the atoms relaxed from where r²SCAN+rVV10 left them after a search in PBEsol, and corrected for its size, with r²SCAN+rVV10's changes of energy in a larger supercell of 120 atoms at four k-points", "program": "Our DFT code, after the semilocal runs in VASP 6.6.1, with our own scripts for the search, the relaxations and the size correction", "known_error": "As it's run here, against 16 measured levels of s and p elements on a site (13 in Si or Ge), this method was 0.10 eV off on average, or 10% of the gap (42% at worst), and mostly too high, where guessing mid-gap is 31% off. That passed our mark. It gave no value for 2 more. The tests of the method as it's run here weren't blind: the calculation, and our rules for which values count, were refined after results on those cases had been seen, though nothing was fitted to them."}, "values": {"host_band_gap_eV": 2.16, "stable_charges": null, "transition_levels": [{"charges": "+2/0", "above_valence_band_eV": 0.33, "below_conduction_band_eV": 1.83}, {"charges": "0/-1", "above_valence_band_eV": null, "below_conduction_band_eV": null}]}}}, "formation_energy_from_the_elements_in_mid_gap": {"about": "The guest comes from its element at 0 K, and any atom that it replaces returns to its own, so no compound limits their chemical potentials. The Fermi level is in the middle of HSE06's gap, and each method has its own lowest charge there. The elements have r²SCAN's structures and magnetic orders in each method, but for weak moments and moves worth under 0.05 eV, and any change that r²SCAN found in a larger supercell is added in each. Unless it's noted otherwise, the r²SCAN and rev-vdW-DF2 values are VASP's, shifted by our DFT code's difference from it on single points in r²SCAN. The HSE06 value comes from the same code and supercells as its levels, with no dispersion forces. The rev-vdW-DF2 value comes from single points in VASP on r²SCAN's structures and spins, at each charge within 0.5 eV of the lowest in r²SCAN. HSE06's and rev-vdW-DF2's formation energies haven't been checked against measurements.", "r²SCAN+rVV10": {"program": "VASP, shifted towards our DFT code", "charge": 0, "energy_eV": -3.3}, "HSE06": {"no_value": "It isn't settled in this method."}, "rev-vdW-DF2": {"program": "VASP, shifted towards our DFT code", "charge": 0, "energy_eV": -2.96}, "agreement": {"on_the_sign": "they agree", "spread_eV": 0.34, "spread_as_percent_of_the_mean_size": 11}}, "explaining_quantities": {"about": "These are for the first supercell, and the charges that came out stable, except those whose energy is only an estimate. Each functional relaxes from the last one's structure, and stops once it's predicted to gain under 8 meV more (16 in r²SCAN, after its first step), so distances may be a few hundredths of an Å off its own minimum, or still the last one's. One k-point can split bonds that should be equal, by as much as 6% for a soft centre in a narrow gap, and so a splitting of that size doesn't show a real distortion. A guest's move off its site may be false too. Orbitals are Kohn–Sham ones at the supercell's one k-point, which misses the band edges, and count from that functional's own valence-band top with no correction for the cell's charge, so they aren't transition levels. The nearest atoms needn't all be bonded.", "host_band_edges_on_r²SCAN+rVV10's_structure_with_the_mean_potentials_aligned": {"r²SCAN+rVV10": {"valence_band_top_eV": 0.0, "conduction_band_bottom_eV": 1.48}, "HSE06": {"valence_band_top_eV": -0.25, "conduction_band_bottom_eV": 1.75}}, "host_static_permittivity_in_r²SCAN_principal_values": [7.4, 12.0, 14.9], "r²SCAN+rVV10": {"moments_and_shares": "within VASP's atomic spheres", "nearest_atoms_of_the_replaced_atom_Å": {"Se": [2.41, 2.42, 2.44]}, "by_charge": {"+2": {"nearest_atoms_Å": {"Se": [2.64, 2.89, 2.89, 2.89, 2.91, 2.94, 3.08], "As": [3.12]}, "guest_off_its_site_Å": 1.18, "the_cell's_moment_μB": 0, "highest_filled_orbital": {"eV": -0.17, "percent_on_the_guest": 1}, "lowest_empty_orbital": {"eV": 1.25, "percent_on_the_guest": 32}}, "0": {"nearest_atoms_Å": {"Se": [2.61, 2.62, 2.64, 2.8, 3.08]}, "guest_off_its_site_Å": 0.55, "largest_move_of_a_host_atom_Å": 0.34, "the_cell's_moment_μB": 0, "highest_filled_orbital": {"eV": -0.08, "percent_on_the_guest": 3}, "lowest_empty_orbital": {"eV": 1.55, "percent_on_the_guest": 6}}, "-1": {"nearest_atoms_Å": {"Se": [2.66, 2.67, 2.68, 2.82, 2.97, 3.06], "As": [3.29]}, "guest_off_its_site_Å": 0.65, "largest_move_of_a_host_atom_Å": 0.55, "the_cell's_moment_μB": 1, "moment_on_the_guest_μB": 0.03, "highest_filled_orbital": {"eV": 0.88, "percent_on_the_guest": 4}, "lowest_empty_orbital": {"eV": 1.38, "percent_on_the_guest": 5}}}}, "HSE06": {"moments_and_shares": "Hirshfeld's and Voronoi's, in our DFT code", "nearest_atoms_of_the_replaced_atom_Å": {"Se": [2.4, 2.41, 2.43]}, "by_charge": {"+2": {"is_settled": false, "nearest_atoms_Å": {"Se": [2.59, 2.86, 2.88, 2.88, 2.91, 2.92, 3.1], "As": [3.1]}, "guest_off_its_site_Å": 1.19, "largest_move_of_a_host_atom_Å": 0.74, "the_cell's_moment_μB": 0, "highest_filled_orbital": {"eV": -0.19, "percent_on_the_guest": 0}, "lowest_empty_orbital": {"eV": 1.84, "percent_on_the_guest": 20}}, "0": {"is_settled": false, "nearest_atoms_Å": {"Se": [2.55, 2.59, 2.61, 2.78, 3.1]}, "guest_off_its_site_Å": 0.5, "largest_move_of_a_host_atom_Å": 0.34, "the_cell's_moment_μB": 0, "highest_filled_orbital": {"eV": -0.1, "percent_on_the_guest": 2}, "lowest_empty_orbital": {"eV": 2.14, "percent_on_the_guest": 3}}, "-1": {"is_settled": false, "nearest_atoms_Å": {"Se": [2.62, 2.63, 2.64, 2.82, 2.92, 3.09]}, "guest_off_its_site_Å": 0.64, "largest_move_of_a_host_atom_Å": 0.64, "the_cell's_moment_μB": 1, "moment_on_the_guest_μB": 0.03, "highest_filled_orbital": {"eV": 0.97, "percent_on_the_guest": 3}, "lowest_empty_orbital": {"eV": 1.9, "percent_on_the_guest": 3}}, "-2": {"is_settled": false, "nearest_atoms_Å": {"Se": [2.62, 2.65, 2.67, 2.79, 2.83, 3.07]}, "guest_off_its_site_Å": 0.63, "largest_move_of_a_host_atom_Å": 0.81, "the_cell's_moment_μB": 0, "highest_filled_orbital": {"eV": 1.21, "percent_on_the_guest": 2}, "lowest_empty_orbital": {"eV": 2.1, "percent_on_the_guest": 2}}}}, "DD-RSH-CAM": {"moments_and_shares": "Hirshfeld's and Voronoi's, in our DFT code", "nearest_atoms_of_the_replaced_atom_Å": {"Se": [2.4, 2.41, 2.43]}, "by_charge": {"+2": {"is_settled": false, "nearest_atoms_Å": {"Se": [2.6, 2.86, 2.87, 2.88, 2.91, 2.92, 3.09], "As": [3.11]}, "guest_off_its_site_Å": 1.19, "largest_move_of_a_host_atom_Å": 0.74, "the_cell's_moment_μB": 0, "highest_filled_orbital": {"eV": -0.19, "percent_on_the_guest": 0}, "lowest_empty_orbital": {"eV": 2.0, "percent_on_the_guest": 16}}, "0": {"is_settled": false, "nearest_atoms_Å": {"Se": [2.56, 2.6, 2.61, 2.78, 3.09]}, "guest_off_its_site_Å": 0.51, "largest_move_of_a_host_atom_Å": 0.35, "the_cell's_moment_μB": 0, "highest_filled_orbital": {"eV": -0.09, "percent_on_the_guest": 2}, "lowest_empty_orbital": {"eV": 2.27, "percent_on_the_guest": 2}}, "-1": {"is_settled": false, "nearest_atoms_Å": {"Se": [2.63, 2.63, 2.65, 2.81, 2.92, 3.08]}, "guest_off_its_site_Å": 0.64, "largest_move_of_a_host_atom_Å": 0.64, "the_cell's_moment_μB": 1, "moment_on_the_guest_μB": 0.03, "highest_filled_orbital": {"eV": 0.96, "percent_on_the_guest": 3}, "lowest_empty_orbital": {"eV": 2.03, "percent_on_the_guest": 3}}, "-2": {"is_settled": false, "nearest_atoms_Å": {"Se": [2.63, 2.65, 2.68, 2.79, 2.82, 3.05]}, "guest_off_its_site_Å": 0.64, "largest_move_of_a_host_atom_Å": 0.81, "the_cell's_moment_μB": 0, "highest_filled_orbital": {"eV": 1.19, "percent_on_the_guest": 2}, "lowest_empty_orbital": {"eV": 2.24, "percent_on_the_guest": 1}}}}}, "structure": {"host": {"relaxed_in": "r²SCAN+rVV10", "relaxed_by": "our DFT code", "cell": {"a": 4.322, "b": 9.996, "c": 12.807, "beta": 109.2}, "sites": [["As", "4e", 0.108, 0.1757, 0.4892], ["As", "4e", 0.3747, 0.1973, 0.7645], ["Se", "4e", 0.1281, 0.6193, 0.5974], ["Se", "4e", 0.3178, 0.0911, 0.3468], ["Se", "4e", 0.4401, 0.702, 0.3782]], "starting_structure": "a measured one from the Crystallography Open Database"}, "defect_in_r²SCAN+rVV10": {"supercell_vectors_Å": [[0.0, 9.996, 0.0], [0.104, 0.0, 12.094], [12.967, 0.0, 0.006]], "the_16_nearest_atoms_from_the_guest_by_charge_Å": {"+2": [["Se", 1.86, 1.42, -1.23], ["Se", 0.27, 2.41, 1.57], ["Se", -1.85, -2.0, -0.97], ["Se", 1.71, 0.67, 2.23], ["Se", -2.08, 1.68, -1.15], ["Se", -2.05, -0.12, 2.1], ["Se", 2.24, -2.0, -0.71], ["As", 0.63, 0.48, -3.01], ["Se", 0.32, -3.1, 1.87], ["As", -3.69, 0.78, 0.5], ["As", -0.29, -3.07, -2.63], ["As", -1.51, 1.95, 3.28], ["As", 1.78, -4.18, 0.22], ["As", -3.66, 0.55, -2.82], ["Se", -0.04, 2.6, -3.88], ["As", -2.46, -4.09, 0.21]], "0": [["Se", -0.11, 2.39, 1.05], ["Se", 1.91, -0.67, 1.67], ["Se", 1.79, 0.92, -1.72], ["Se", -2.18, -0.54, 1.67], ["Se", -2.3, 1.21, -1.65], ["Se", -1.88, -2.53, -1.33], ["As", 0.5, -0.12, -3.41], ["As", -1.56, 1.57, 2.75], ["Se", 2.27, -2.75, -1.23], ["As", -3.83, 0.26, 0.02], ["As", 2.58, 1.37, 2.66], ["Se", 0.3, -3.82, 1.45], ["Se", -0.19, 0.31, 4.36], ["As", -0.38, -3.57, -3.03], ["Se", 0.11, 4.36, -1.93], ["Se", -0.19, 1.98, -4.34]], "-1": [["Se", 1.87, 1.07, -1.56], ["Se", -0.02, 2.4, 1.18], ["Se", 1.92, -0.63, 1.76], ["Se", -2.12, -0.45, 1.8], ["Se", -1.62, -2.19, -1.18], ["Se", -2.27, 1.42, -1.47], ["As", 0.56, 0.04, -3.24], ["As", -1.48, 1.65, 2.88], ["Se", 2.35, -2.69, -1.07], ["As", -3.77, 0.39, 0.18], ["As", 2.6, 1.38, 2.79], ["Se", 0.32, -3.77, 1.61], ["As", -0.32, -3.33, -2.85], ["Se", -0.14, 0.37, 4.51], ["Se", -0.08, 2.14, -4.23], ["As", -3.66, 0.09, -3.12]]}}}, "notes": {"on all the methods": ["Charges from +2 to −2 were calculated, in a supercell of 60 atoms whose images lie 10.0 Å apart. There, at one mean-value k-point, away from Γ, VASP relaxed 93 defect structures with PBEsol, and then, with r²SCAN+rVV10, the best at each charge that the defect held. A relaxation stops, often at its first step in the second functional, once it is predicted to gain under 4 meV more in the first or 8 meV in the second (16 after its first step), and that gain is counted. One that runs out of steps may have up to 50 meV left. The size correction (after Kumagai and Oba) uses a static permittivity of 7.4 to 14.9 by axis. Of the structures in PBEsol, 44 began from random distortions on the reported site, at charges of +2, +1, 0, −1 and −2, and 19 of these came to no usable end. Where PBEsol left other forms near the best there, the lowest few were relaxed in r²SCAN+rVV10 too. Last, five in PBEsol began from the best structure of a nearby charge. That stage found no clearly lower state that is counted. Since the first supercell's size can decide between close structures, two more of them, at a charge of 0, were relaxed in r²SCAN+rVV10 in a larger one too. No clearly lower state came of that. Each of two sites of As had its own search through the charges. The numbers here are for the site As2, on which the defect costs least in r²SCAN+rVV10, to within 0.1 eV, in mid-gap.", "The levels on the other site are only for information, and are from r²SCAN+rVV10's energies in the first supercell, counted from HSE06's valence-band top. On As1 it costs 0.08 eV more in mid-gap, and has (+2/0) at 0.07 eV; (0/−2) at 1.62 eV.", "An electron that might trap itself beside it wasn't sought.", "This Sc has no valence electron left to give once the defect's charge is 0, so at +2 the further holes are on the host's atoms.", "Only the nearest neighbours are listed, so longer bonds may be left out.", "An element's sites are numbered in the order in which the structure lists them.", "Every value leaves out spin–orbit coupling, which in r²SCAN+rVV10 hardly changes the host's gap.", "The host was relaxed with its symmetry kept. On a coarser k-mesh that both codes took, VASP's gap with the supercell's PAW files differs from our DFT code's in HSE06 by −0.006 eV (−0.3%), and in DD-RSH-CAM by +0.011 eV (+0.5%).", "DD-RSH-CAM's share of exact exchange comes from the electronic permittivity in r²SCAN, and wasn't made self-consistent. Fitted to the screening in the random-phase approximation on r²SCAN's bands, its inverse range is 1.20 Å⁻¹.", "The search can still miss a lower structure. In 91 settled defects of a random sample, twelve further random starting structures at each charge that they held lowered the least energy at some Fermi level by over 0.1 eV in 11, in r²SCAN's first supercell. The median of those falls was 0.4 eV (17% of the gap), and the largest 1.9 eV. Counting unstable charges too, 27 of 424 states fell by over 0.1 eV. This record's values include no such further random structures.", "To scale any error here, 0.1 eV is 5% of this crystal's gap in HSE06. The tests and other runs of ours that the methods' notes cite mostly used earlier builds of the programs."], "on r²SCAN+rVV10": ["Aligned by the mean electrostatic potential, HSE06's valence-band top lies 0.25 eV below r²SCAN+rVV10's, and its conduction-band bottom 0.26 eV above r²SCAN+rVV10's, whose gap is 1.48 eV with the supercell's settings. Unless it is said below, a deep level stays put while those edges move, so its depth changes by that edge's shift.", "With r²SCAN+rVV10, VASP also relaxed the states that are stable or nearly so in a larger supercell, of 120 atoms whose images lie 15.7 Å apart, and corrected them likewise. That changed their energies by +0.02 eV at +2, −0.07 eV at +1, −0.02 eV at +1 with the hole trapped, −0.05 eV at 0, −0.02 eV at −1 and +0.06 eV at −2. In that cell they and the perfect crystal were last relaxed with four k-points in place of one, which by itself changed their energies by up to 0.02 eV, except that a state with a trapped or a widely spread carrier kept one, and takes that change from a state without it. The results include those changes, while the structures and the relaxation that follows a capture are the first cell's. Any other charge takes the change of the nearest one that was repeated without a trapped carrier. Counting from the valence-band top, the first cell alone gave (+2/0) at 0.22 eV; (0/−1) at 1.69 eV.", "The level (+2/0) takes more than one electron at once, but there the charge +1 lies 0.05 eV higher, so near that a negative U isn't shown.", "At a charge of 0, it has 5 Se at 2.61 to 3.08 Å, where As had 3 Se at 2.41 to 2.44 Å, and lies 0.5 Å off the site. At a charge of −1, with one unpaired electron and 44% of the atoms' spin on one As, it has 6 Se at 2.66 to 3.06 Å, where As had 3 Se at 2.41 to 2.44 Å, and lies 0.7 Å off the site. At a charge of +2, it has 7 Se at 2.64 to 3.08 Å and 1 As at 3.12 Å, where As had 3 Se at 2.41 to 2.44 Å, and lies 1.2 Å off the site, and 2 Se atoms have moved 0.6 to 0.8 Å off their sites, and two Se have formed a bond of 2.35 Å.", "At a charge of −1 the defect can capture a hole from the valence-band top, which frees 1.71 eV. The atoms then move, by 5.8 amu^½ Å in mass-weighted distance, and give 0.54 eV to phonons, so the emission peaks at 1.18 eV. Of that relaxation, 0.02 eV is the correction for the cell's size, mostly for the ions' polarisation beyond it. The motion and its forces are only those within the cell. By the forces that set off that motion, the phonons' mean energy is 13 meV, and so the Huang–Rhys factor is 41. That makes the band 0.20 eV wide at half its height in the cold, and 0.40 eV at 300 K. The two states' parabolas cross 0.65 eV up, which is the classical barrier to capture without light. Any error in HSE06's gap passes into these energies. Stiff modes rule the phonons' mean energy, so the Huang–Rhys factor is a lower bound. In our tests of an earlier version of this method in GaN, emission peaks were 0.15 to 0.9 eV too low, or 4 to 26% of its gap.", "Where Sc has a partly filled d or f shell, its levels are less sure, since r²SCAN misplaces such a shell. At a charge of −2 the search's last stage found a form 0.6 eV lower in PBEsol. It isn't counted, since it moved atoms too far out for this cell, may have distorted the crystal as a whole, or didn't settle in r²SCAN+rVV10, so such a state isn't ruled out, and the energy and levels at that charge may be off by as much. That near the valence-band top, and at so high a charge, (+2/0) may not lie in the gap at all, given the error of the correction for the cell's size.", "At a charge of −2 a lower form was found that couldn't be counted, and it may be stable.", "These numbers aren't settled, and are only for information. With the Fermi level at the valence-band top, the formation energy came out at 5.34 eV at a charge of −2.", "The level (+2/0) lies inside r²SCAN's own valence band, and would leave the gap if it moved with that edge to HSE06's.", "The chemical potentials rest on energies at 0 K in r²SCAN+rVV10, by our DFT code, of the elements, the host and any competing phases, each relaxed within its symmetry and searched for lower magnetic states in small cells. Those phases were picked from lists of known and predicted crystals by earlier calculations and learned potentials' estimates, so one may have been missed. Unmeasured cells that seem to be only the host with a little of the guest weren't counted.", "The formation energy depends only on the difference between the two chemical potentials, and other pairs may give the same."], "on HSE06": ["Our DFT code then relaxed the perfect cell and six of the defect's structures in HSE06, on the same lattice but without dispersion forces. The perfect cell's atoms moved by up to 0.03 Å, which gained 0.11 eV, and the defect's structures were given the same moves beforehand. The valence-band top and the gap of 2.04 eV are HSE06's by our DFT code for the crystal's own cell, whose atoms were relaxed likewise, but on a k-mesh and with its symmetry kept. That widened the gap by 0.04 eV.", "A charge of −2 isn't counted, since its last carriers may belong to the host, and stay near the defect only in so small a cell. But it may be a real state of the defect.", "This hybrid lacks a form that a semilocal search found. A form at a charge of −2, which couldn't be counted, may leave −1 unstable, so the energy and levels at −1 aren't settled.", "At each structure's end our DFT code searched for a lower electronic state, with the net spin free. The atoms were held in that search, so it can miss a state that is lower only once they have moved. For the states that count it found none more than 0.03 eV lower.", "With r²SCAN+rVV10, VASP also relaxed the states that are stable or nearly so in a larger supercell, of 120 atoms whose images lie 15.7 Å apart, and corrected them likewise. That changed their energies by +0.02 eV at +2, −0.07 eV at +1, −0.05 eV at 0, −0.02 eV at −1 and +0.06 eV at −2. In that cell they and the perfect crystal were last relaxed with four k-points in place of one, which by itself changed their energies by up to 0.02 eV, except that a state with a trapped or a widely spread carrier kept one, and takes that change from a state without it. HSE06 wasn't run in that cell, and its energies at those charges are given the same changes. Any other charge takes the change of the nearest one that was repeated without a trapped carrier. Where its own hole is spread and not trapped, that state takes the change of the one without it.", "As the Fermi level rises through the gap, the defect's charge seems to go from +2 to 0, then −1, then −2. (+2/0) lies 0.27 eV above the valence-band top and 1.77 eV below the conduction-band bottom. It takes more than one electron at once (negative U), and there the charge +1 lies 0.20 eV higher. (0/−1) isn't settled, and came out 1.87 eV above the valence-band top and 0.17 eV below the conduction-band bottom. (−1/−2) isn't settled, and came out 1.93 eV above the valence-band top and 0.10 eV below the conduction-band bottom.", "Counting from the valence-band top, the study from r²SCAN+rVV10's energies, in HSE06's gap of 2.00 eV on r²SCAN's structure, has (+2/0) at 0.18 eV; (0/−1) at 1.71 eV.", "At a charge of 0, it has 5 Se at 2.55 to 3.10 Å, where As had 3 Se at 2.40 to 2.43 Å, and lies 0.5 Å off the site. At a charge of −1, with one unpaired electron and 45% of the atoms' spin on one As, it has 6 Se at 2.62 to 3.09 Å, where As had 3 Se at 2.40 to 2.43 Å, and lies 0.6 Å off the site. At a charge of +2, it has 7 Se at 2.59 to 3.10 Å and 1 As at 3.10 Å, where As had 3 Se at 2.40 to 2.43 Å, and lies 1.2 Å off the site, and 2 Se atoms have moved 0.6 to 0.7 Å off their sites, and two Se have formed a bond of 2.34 Å. At a charge of −2, it has 6 Se at 2.62 to 3.07 Å, where As had 3 Se at 2.40 to 2.43 Å, and lies 0.6 Å off the site, and one Se atom has moved 0.8 Å towards the defect's site.", "The defect's own relaxation in HSE06 gained 0.03 eV at +2, 0.01 eV at +1, 0.03 eV at 0, 0.05 eV at −1 and 0.05 eV at −2.", "The following capture's numbers are only for information, and aren't settled, since one of its two states isn't counted as stable. At a charge of +2 the defect can capture an electron from the conduction-band bottom, which frees 1.57 eV. The atoms then move, by 16.3 amu^½ Å in mass-weighted distance, and give 0.82 eV to phonons, so the emission peaks at 0.75 eV. Of that relaxation, 0.02 eV is the correction for the cell's size, mostly for the ions' polarisation beyond it. The motion and its forces are only those within the cell. Any error in HSE06's gap passes into these energies. So this capture's relaxation probably includes a step from one well to another, which one pair of parabolas doesn't describe, and no phonon energy, Huang–Rhys factor, barrier or width is given. This capture is at the level (+2/+1), 0.47 eV above the valence-band top and 1.57 eV below the conduction-band bottom. That isn't among the levels above, since the state at a charge of +1 misses being stable by 0.20 eV where it comes nearest. In that state, with one unpaired electron and 70% of the atoms' spin on two Se, it has 5 Se at 2.55 to 2.88 Å, where As had 3 Se at 2.40 to 2.43 Å, and lies 0.8 Å off the site.", "Where Sc has a partly filled d or f shell, its levels are less sure, since its starting structures and spins come from semilocal functionals, and a hybrid too can misplace such a shell. At a charge of −2 the search's last stage found a form 0.6 eV lower in PBEsol. It isn't counted, since it moved atoms too far out for this cell, may have distorted the crystal as a whole, or didn't settle in r²SCAN+rVV10, so such a state isn't ruled out, and the energy and levels at that charge may be off by as much. That near the valence-band top, and at so high a charge, (+2/0) may not lie in the gap at all, given the error of the correction for the cell's size. That near the conduction-band bottom, and at so high a charge, (−1/−2) may not lie in the gap at all, given the error of the correction for the cell's size."], "on DD-RSH-CAM": ["Our DFT code then relaxed the perfect cell and six of the defect's structures in DD-RSH-CAM, on the same lattice but without dispersion forces. The perfect cell's atoms moved by up to 0.03 Å, which gained 0.12 eV, and the defect's structures were given the same moves beforehand. The valence-band top and the gap of 2.16 eV are DD-RSH-CAM's by our DFT code for the crystal's own cell, whose atoms were relaxed likewise, but on a k-mesh and with its symmetry kept. That widened the gap by 0.04 eV. DD-RSH-CAM's share of exact exchange falls from 100% at short range to 11% at long range, which is the inverse of the crystal's electronic permittivity, and is half way between at 0.4 Å.", "A charge of −2 isn't counted, since its last carriers may belong to the host, and stay near the defect only in so small a cell. But it may be a real state of the defect.", "This hybrid lacks a form that a semilocal search found. A form at a charge of −2, which couldn't be counted, may leave −1 unstable, so the energy and levels at −1 aren't settled.", "At each structure's end our DFT code searched for a lower electronic state, with the net spin free. The atoms were held in that search, so it can miss a state that is lower only once they have moved. For the states that count it found none more than 0.03 eV lower.", "With r²SCAN+rVV10, VASP also relaxed the states that are stable or nearly so in a larger supercell, of 120 atoms whose images lie 15.7 Å apart, and corrected them likewise. That changed their energies by +0.02 eV at +2, −0.07 eV at +1, −0.05 eV at 0, −0.02 eV at −1 and +0.06 eV at −2. In that cell they and the perfect crystal were last relaxed with four k-points in place of one, which by itself changed their energies by up to 0.02 eV, except that a state with a trapped or a widely spread carrier kept one, and takes that change from a state without it. DD-RSH-CAM wasn't run in that cell, and its energies at those charges are given the same changes. Any other charge takes the change of the nearest one that was repeated without a trapped carrier. Where its own hole is spread and not trapped, that state takes the change of the one without it.", "As the Fermi level rises through the gap, the defect's charge seems to go from +2 to 0, then −1, then −2. (+2/0) lies 0.33 eV above the valence-band top and 1.83 eV below the conduction-band bottom. It takes more than one electron at once (negative U), and there the charge +1 lies 0.18 eV higher. (0/−1) isn't settled, and came out 1.92 eV above the valence-band top and 0.23 eV below the conduction-band bottom. (−1/−2) isn't settled, and came out 1.99 eV above the valence-band top and 0.17 eV below the conduction-band bottom.", "Counting from the valence-band top, the study from r²SCAN+rVV10's energies, in HSE06's gap of 2.0 eV, has (+2/0) at 0.18 eV; (0/−1) at 1.71 eV. That puts (+2/0) 1.81 eV and (0/−1) 0.28 eV below HSE06's conduction-band bottom.", "At a charge of 0, it has 5 Se at 2.56 to 3.09 Å, where As had 3 Se at 2.39 to 2.43 Å, and lies 0.5 Å off the site. At a charge of −1, with one unpaired electron and 45% of the atoms' spin on one As, it has 6 Se at 2.63 to 3.08 Å, where As had 3 Se at 2.39 to 2.43 Å, and lies 0.6 Å off the site. At a charge of +2, it has 7 Se at 2.60 to 3.09 Å and 1 As at 3.11 Å, where As had 3 Se at 2.39 to 2.43 Å, and lies 1.2 Å off the site, and 2 Se atoms have moved 0.6 to 0.7 Å off their sites, and two Se have formed a bond of 2.34 Å. At a charge of −2, it has 6 Se at 2.63 to 3.05 Å, where As had 3 Se at 2.39 to 2.43 Å, and lies 0.6 Å off the site, and one Se atom has moved 0.8 Å towards the defect's site.", "The defect's own relaxation in DD-RSH-CAM gained 0.03 eV at +2, 0.01 eV at +1, 0.03 eV at 0, 0.05 eV at −1 and 0.05 eV at −2.", "The following capture's numbers are only for information, and aren't settled, since one of its two states isn't counted as stable. At a charge of +2 the defect can capture an electron from the conduction-band bottom, which frees 1.65 eV. The atoms then move, by 16.4 amu^½ Å in mass-weighted distance, and give 0.87 eV to phonons, so the emission peaks at 0.77 eV. Of that relaxation, 0.03 eV is the correction for the cell's size, mostly for the ions' polarisation beyond it. The motion and its forces are only those within the cell. Any error in DD-RSH-CAM's gap passes into these energies. So this capture's relaxation probably includes a step from one well to another, which one pair of parabolas doesn't describe, and no phonon energy, Huang–Rhys factor, barrier or width is given. This capture is at the level (+2/+1), 0.51 eV above the valence-band top and 1.65 eV below the conduction-band bottom. That isn't among the levels above, since the state at a charge of +1 misses being stable by 0.18 eV where it comes nearest. In that state, with one unpaired electron and 70% of the atoms' spin on two Se, it has 5 Se at 2.56 to 2.88 Å, where As had 3 Se at 2.39 to 2.43 Å, and lies 0.8 Å off the site.", "Where Sc has a partly filled d or f shell, its levels are less sure, since its starting structures and spins come from semilocal functionals, and a hybrid too can misplace such a shell. At a charge of −2 the search's last stage found a form 0.6 eV lower in PBEsol. It isn't counted, since it moved atoms too far out for this cell, may have distorted the crystal as a whole, or didn't settle in r²SCAN+rVV10, so such a state isn't ruled out, and the energy and levels at that charge may be off by as much. That near the conduction-band bottom, and at so high a charge, (−1/−2) may not lie in the gap at all, given the error of the correction for the cell's size."]}, "run_times": ["HSE06 single point, with a search for lower states, in our DFT code, 2 runs (60 atoms): 222 to 427 s each on 8 vCPUs (AMD EPYC).", "HSE06 relaxation, with a search for lower states, in our DFT code (60 atoms): 16 s on one H200.", "HSE06 band edges of the host in our DFT code (20 atoms): 18 s on 16 vCPUs (AMD EPYC).", "HSE06 relaxation of the host's own cell in our DFT code (20 atoms): 133 s on 8 vCPUs (Intel Xeon).", "HSE06 band edges of the host in our DFT code (20 atoms): 52 s on 8 vCPUs (AMD EPYC).", "HSE06 relaxation, with a search for lower states, in our DFT code, 6 runs (60 atoms): 301 to 1,210 s each on 8 vCPUs (AMD EPYC, Intel Xeon).", "DD-RSH-CAM single point, with a search for lower states, in our DFT code, 2 runs (60 atoms): 384 to 1,441 s each on 8 vCPUs (AMD EPYC, Intel Xeon).", "DD-RSH-CAM relaxation, with a search for lower states, in our DFT code, 7 runs (60 atoms): 313 to 2,113 s each on 8 vCPUs (AMD EPYC, Intel Xeon).", "DD-RSH-CAM band edges of the host in our DFT code (20 atoms): 24 s on 16 vCPUs (AMD EPYC).", "DD-RSH-CAM relaxation of the host's own cell in our DFT code (20 atoms): 84 s on 8 vCPUs (AMD EPYC).", "DD-RSH-CAM band edges of the host in our DFT code (20 atoms): 127 s on 8 vCPUs (Intel Xeon).", "HSE06 single point of a reference in our DFT code, 2 runs (2 atoms): 18 to 28 s each on 8 vCPUs (AMD EPYC).", "r²SCAN+rVV10 single point, with a search for lower states, in our DFT code, 4 runs (60 atoms): 83 to 160 s each on 8 vCPUs (AMD EPYC, Intel Xeon).", "r²SCAN+rVV10 single point of a reference in our DFT code, 2 runs (2 atoms): 7 to 8 s each on 8 vCPUs (AMD EPYC, Intel Xeon).", "G₀W₀ of the host in our DFT code (20 atoms): 68 s on 16 vCPUs (Intel Xeon).", "G₀W₀ of a doped supercell in our DFT code, 2 runs (60 atoms): 175 to 180 s each on 16 vCPUs (AMD EPYC)."]}